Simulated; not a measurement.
{"formula": "AgPO3", "space_group": "P2_1/c", "property": "spin–orbit splittings at the band edges", "method": {"name": "r²SCAN with spin–orbit coupling", "program": "dft", "known_error": "In our tests on 11 semiconductors with no atom heavier than tellurium, r²SCAN's split-off energies were typically 5% under the measured ones (in Carrier and Wei, arXiv:cond-mat/0403409), while its gaps are usually too narrow, and its spin splittings have had only one test against measurement (Sakano et al., arXiv:1205.3005)."}, "notes": ["The bands, and so the gap, were made self-consistent with spin–orbit coupling, with no atom moved.", "The crystal has an inversion, which with time reversal keeps every level twofold, so no band's spins are split.", "The remaining notes are on the crystal's structure and ground state.", "r²SCAN puts Cu's and Ag's filled d levels too high, so such a compound's gap is typically 0.8 to 1.5 eV too narrow, and can close."], "values": {"r²SCAN_gap_without_the_coupling_eV": 2.46, "r²SCAN_gap_with_the_coupling_eV": 2.41, "valence_top_at": "Γ", "conduction_bottom_at": "Γ", "valence_spin_splitting_meV": 0, "valence_spin_splitting_coefficient_α_eV_Å": 0, "conduction_spin_splitting_meV": 0, "conduction_spin_splitting_coefficient_α_eV_Å": 0}, "structure": {"cell": {"a": 7.348, "b": 5.972, "c": 13.643, "beta": 118.53}, "sites": [["Ag", "4e", 0.0068, 0.1737, 0.1208], ["Ag", "4e", 0.2323, 0.0869, 0.4644], ["P", "4e", 0.242, 0.696, 0.2284], ["P", "4e", 0.435, 0.6065, 0.6115], ["O", "4e", 0.1166, 0.6379, 0.7525], ["O", "4e", 0.1339, 0.5512, 0.1267], ["O", "4e", 0.2449, 0.0323, 0.0443], ["O", "4e", 0.3617, 0.5461, 0.3376], ["O", "4e", 0.4341, 0.6829, 0.7246], ["O", "4e", 0.4777, 0.7, 0.0569]], "relaxed_in": "r²SCAN", "starting_structure": "a measured one from the Crystallography Open Database"}, "ground_state": {"method": "r²SCAN", "program": "dft", "energy_above_hull_meV_per_atom": 0, "magnetic_order": "none"}, "notes_on_the_results": {"notes": ["Without the coupling, neither edge is a threefold level that lies clear of the other bands, so no split-off energy is given."]}, "run_times": {"this_property": ["r²SCAN+SOC single point with band energies (40 atoms, 18 k-points, with a search for the band edges over many further k-points): 40 s on 16 vCPUs (AMD EPYC)."]}}